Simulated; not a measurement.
{"formula": "In2V2O7", "space_group": "Fd-3m", "property": "lattice thermal conductivity", "of": {"temperature_K": 300}, "method": {"name": "harmonic phonons by finite displacements in r²SCAN+U", "program": "Our DFT code for the forces and phonopy 4.13 for the interpolation, with our own scripts for the force constants and sums", "known_error": "In our tests of r²SCAN, 11 of 136 crystals with a measured structure had an imaginary mode, and in 7 crystals whose lowest mode was at 20i to 73i cm⁻¹, VASP's lay within 9 cm⁻¹ of it."}, "notes": ["The remaining notes are on the crystal's structure and ground state.", "r²SCAN+U can choose the wrong magnetic order, or give one to a crystal that really has none.", "A U can give moments to a compound with one d electron that really has none, as it does the metal SrVO₃, and VO₂, whose ions really pair."], "caution": "Some of these results are doubtful; see the notes after them.", "values": {"conductivity_W_per_m_K": null}, "structure": {"origin_choice": 2, "cell": {"a": 9.844}, "sites": [["In", "16c", 0, 0, 0], ["V", "16d", 0.5, 0.5, 0.5], ["O", "8a", 0.125, 0.125, 0.125], ["O", "48f", 0.4177, 0.125, 0.125]], "relaxed_in": "r²SCAN+U (U = 1 eV on V)", "starting_structure": "a calculated one from the Alexandria database"}, "ground_state": {"method": "r²SCAN+U", "program": "our DFT code", "energy_above_hull_meV_per_atom": 69, "magnetic_order": "ferromagnetic"}, "notes_on_the_results": {"notes": ["No conductivity was calculated, since the Boltzmann equation needs every phonon to be real.", "There are imaginary modes at 3 of the 3 wavevectors that were calculated. The lowest calculated mode is 139i cm⁻¹ at X. It has 99% of its kinetic energy on O. O moves furthest. So the crystal would distort at 0 K, unless zero-point motion prevents it. Heat can make such a structure stable, which harmonic phonons can't show."]}, "run_times": {"this_property": ["Our DFT code, r²SCAN+U single point (22 atoms, 6×6×6 k-mesh, spin-polarised): 21 s on 4 vCPUs (AMD EPYC).", "Our DFT code, r²SCAN+U single point, 19 runs (spin-polarised): from 64 s (22 atoms, 6×6×6 k-mesh) to 3.1 min (44 atoms, 108 k-points) on 16 vCPUs (AMD EPYC), summing to 41 min.", "Our DFT code, PBEsol+U single point, 13 runs (22 atoms, spin-polarised): from 5 s (3×3×3 k-mesh, light settings) to 28 s (4×4×4 k-mesh) on 4 vCPUs (AMD EPYC), summing to 2.8 min.", "Our DFT code, PBEsol+U search for the lowest filling of the orbitals, 2 runs (22 atoms, 16 k-points, spin-polarised, light settings): 4 to 45 s each on 4 vCPUs (AMD EPYC).", "Our DFT code, PBEsol+U relaxation (22 atoms, 5×5×5 k-mesh, spin-polarised, 4 steps): 10 s on 16 vCPUs (AMD EPYC).", "Our DFT code, PBEsol+U single point with band energies (22 atoms, 6×6×6 k-mesh, bands at 29 k-points, spin-polarised): 11 s on 16 vCPUs (AMD EPYC).", "Our DFT code, PBEsol+U single point with band energies (22 atoms, 6×6×6 k-mesh, bands at 18 k-points, spin-polarised): 24 s on 4 vCPUs (AMD EPYC).", "Our DFT code, PBEsol+U DFPT permittivity and Born charges with their ground state (22 atoms, 5×5×5 k-mesh, further k-points of its own for the field's response, spin-polarised): 55 s on 16 vCPUs (AMD EPYC).", "phonopy, phonon spectrum and thermal properties from given force constants (22 atoms): 6 s on 4 vCPUs (AMD EPYC).", "phonopy, phonon density of states from given force constants (22 atoms): 4 s on 4 vCPUs (AMD EPYC).", "Together these used 12 vCPU-hours."]}}